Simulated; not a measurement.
{"title": "On MgCl₂(10-14), one Mg atom takes 1 CO", "sort": "ligand addition", "process": "A model of a step in thermal atomic layer etching. Materials and reagents are varied systematically, so this pair needn't be a known or workable etch.", "surface": "MgCl₂(10-14). The reacting atom is one of the top Mg atoms, chosen for its low coordination. It starts with 5 Cl as neighbours, of which no Cl is terminal.", "notation": "Each energy is that of its equation's right side less the left, so it's negative where energy is released. What isn't in square brackets is a gas.", "series": [{"series": "On chlorides, heavier halides and chlorinated surfaces, a metal atom takes 1 CO", "what_changes": "the surface", "here": "MgCl₂(10-14)"}, {"series": "On the (10-14) face of a dichloride of the CdCl₂ type, a metal atom takes 1 CO", "what_changes": "the compound", "here": "MgCl₂"}, {"series": "On MgCl₂(10-14), one Mg atom takes 1 of a neutral base", "what_changes": "the ligand", "here": "CO"}, {"series": "On MgCl₂(10-14), one Mg atom takes one CO after another", "what_changes": "their number", "here": 1}], "method": {"slab": "The slab was cut from the crystal, at r²SCAN+rVV10's lattice, as a stoichiometric and nonpolar one whose ending the learned potential PET-MAD chose. Both its sides were relaxed in r²SCAN+rVV10 before its lowest atoms were held. For this record DFT relaxed all but the 18 held atoms of the slab's 72 (Mg₂₄Cl₄₈), in a periodic cell of 13.03 by 13.03 Å at 113° (1.56 nm²) that is 27.5 Å high.", "dft": "Plane-wave PAW DFT in our DFT code, with a cutoff of 570 eV (around which the plane waves fade out), the Γ point alone, Gaussian smearing of 0.02 eV and a dipole correction. Each gas is one molecule in a box, at the same cutoff. Structures were converged on r²SCAN+rVV10's own forces, to 0.03 eV/Å unless a doubt says otherwise, by our optimiser, in which a learned potential only chooses the next point. Each energy is then a single point with a search for lower electronic states, magnetic ones included. The values in HSE06-D3(BJ), rev-vdW-DF2, RPBE and ωB97M-V are such single points on r²SCAN+rVV10's structures, and not those methods' own minima or saddles. RPBE has no dispersion term, so can put a state that dispersion binds, as it does a large adsorbed molecule, far too high.", "search": "Each changed surface was searched with the potential PET-MAD-S 1.6, learned from r²SCAN without spin, with D3(BJ) added, in 144 to 480 relaxations from random starts, short hot dynamics, ligands placed anew and hops of anions. Only forms in which every ligand is whole and bonded to the reacting atom, and no other metal atom has moved by over 1.6 Å, were counted. Those counts include a deeper search, from new starts and with more moves of anions, for the surface without its Mg atom and 2 Cl. The vacancy was also searched without the limit on moves, which gained 0.1 eV at most. Molecules' shapes and spins were searched with the learned potential OrbMol-v2. DFT relaxed the lowest one or few of each, and its own lowest is given. A lower form may exist.", "crystal": "The bulk crystal is MgCl₂ in the space group R-3m, relaxed in r²SCAN+rVV10, with a 7×7×7 mesh of k-points."}, "known_errors": ["This sort of step hasn't been checked against measurements on surfaces.", "A search with twice the effort and another seed led DFT to a form of one of the changed surfaces over 0.1 eV lower in 11 of 46 repeated cases (by up to 1.33 eV). Those repeats were made without any deeper search. On halides, slabs with 1.5 to 2.1 times the atoms changed 12 cases' energies by 0.076 eV on average (2.1% of their mean size), and by at most 0.22. VASP, on the same structures and where it found the same total moments, changed 26 cases' energies by 0.035 eV on average (1.3% of their mean size), and by at most 0.18. A finer k-mesh changed 24 cases' energies by 0.007 eV on average (0.2% of their mean size), and by at most 0.08.", "With two or more ligands on the atom, one search alone can miss a far lower form. ", "Molecules and crystals passed our check of the changes between like cases, against measured or tabulated enthalpies, which include the vibrations that these energies lack. r²SCAN+rVV10's mean errors, with their shares of the enthalpies' mean size, were 0.17 eV (5%) for 19 sublimations of halides, 0.10 eV (9%) for 13 gaseous dimers and adducts, 0.31 eV (33%) for 9 gas reactions that each exchange two to four F for Cl (half of it from InF₃ alone) and 0.33 eV (35%) for 4 reactions that form gaseous acetylacetonates. In the first two groups its values mostly lie above the enthalpies. On r²SCAN+rVV10's structures the four shares were 4, 8, 50 and 52% in HSE06-D3(BJ); 11, 10, 39 and 46% in rev-vdW-DF2; 43, 42, 41 and 53% in RPBE; 4, 5, 35 and 24% in ωB97M-V.", "Energies are electronic ones, extrapolated to no smearing, with no zero-point, thermal or entropy terms and no spin–orbit coupling. They hold for this slab and coverage, and the slab's size wasn't varied for this case.", "These are differences between minima. No barrier was calculated, nor any decomposition of the ligands, and each gas is the one written molecule, though some would condense or form larger ones."], "values": [{"quantity": "energy to take up the last ligand", "definition": "[the starting surface] + CO → [the surface with 1 CO on its Mg atom]", "eV": {"r²SCAN+rVV10": -0.44, "HSE06-D3(BJ)": -0.42, "rev-vdW-DF2": -0.38, "RPBE": -0.13, "ωB97M-V": -0.39}, "agreement": "The 4 methods with dispersion agree on the sign, and span 0.06 eV, or 14% of r²SCAN+rVV10's value. RPBE, without dispersion, has the same sign as r²SCAN+rVV10."}, {"quantity": "energy for the atom to leave with its ligands", "definition": "[the surface with 1 CO on its Mg atom] → [the surface without its Mg atom and 2 Cl] + MgCl₂(CO)", "eV": {"r²SCAN+rVV10": 3.34, "HSE06-D3(BJ)": 3.44, "rev-vdW-DF2": 3.03, "RPBE": 1.8, "ωB97M-V": 3.39}, "agreement": "The 4 methods with dispersion agree on the sign, and span 0.41 eV, or 12% of r²SCAN+rVV10's value. RPBE, without dispersion, has the same sign as r²SCAN+rVV10."}, {"quantity": "energy for the atom to leave as its plain halide", "definition": "[the starting surface] → [the surface without its Mg atom and 2 Cl] + MgCl₂", "eV": {"r²SCAN+rVV10": 3.39, "HSE06-D3(BJ)": 3.48, "rev-vdW-DF2": 3.07, "RPBE": 1.98, "ωB97M-V": 3.39}, "agreement": "The 4 methods with dispersion agree on the sign, and span 0.41 eV, or 12% of r²SCAN+rVV10's value. RPBE, without dispersion, has the same sign as r²SCAN+rVV10."}, {"quantity": "energy of the whole removal from this site", "definition": "[the starting surface] + CO → [the surface without its Mg atom and 2 Cl] + MgCl₂(CO)", "eV": {"r²SCAN+rVV10": 2.9, "HSE06-D3(BJ)": 3.03, "rev-vdW-DF2": 2.65, "RPBE": 1.67, "ωB97M-V": 3.0}, "agreement": "The 4 methods with dispersion agree on the sign, and span 0.38 eV, or 13% of r²SCAN+rVV10's value. RPBE, without dispersion, has the same sign as r²SCAN+rVV10."}, {"quantity": "energy of the whole removal from the bulk crystal", "definition": "[one Mg atom's share of the bulk crystal] + CO → MgCl₂(CO)", "eV": {"r²SCAN+rVV10": 2.22, "HSE06-D3(BJ)": 2.33, "rev-vdW-DF2": 1.99, "RPBE": 1.21, "ωB97M-V": 2.31}, "agreement": "The 4 methods with dispersion agree on the sign, and span 0.34 eV, or 15% of r²SCAN+rVV10's value. RPBE, without dispersion, has the same sign as r²SCAN+rVV10."}], "states": {"about": "All of these are r²SCAN+rVV10's, unless a key names another method. An atom's number is its place in the cell, and a bonded neighbour is any atom within about 1.3 times the sum of the covalent radii. A slab's gap and edges are those of the whole thin slab at its k-points, surface states and underside included, so they aren't the material's own. Where a molecule has no bound empty level, its LUMO is a state of its box. The dipole is the whole cell's, and is positive where its positive end is on top. Numbers differ from state to state. Positions are those of the reacting atom, its ligands and their bonded neighbours, or of the atoms around a vacancy, with the vacuum along +z.", "each": [{"state": "the starting surface", "formula": "Mg₂₄Cl₄₈", "bonded_neighbours_Å": {"Mg24": "Cl66 2.39, Cl61 2.39, Cl48 2.44, Cl58 2.56, Cl59 2.56"}, "bonds_that_tie_it_to_the_surface_Å": {"Mg24": [2.39, 2.39, 2.44, 2.56, 2.56]}, "bader_charges_e": {"Mg24": 1.74}, "gap_eV": {"r²SCAN+rVV10": 6.11, "HSE06-D3(BJ)": 6.69}, "band_edges_from_the_vacuum_eV": {"r²SCAN+rVV10": {"highest_filled": -7.84, "lowest_empty": -1.73}, "HSE06-D3(BJ)": {"highest_filled": -8.43, "lowest_empty": -1.74}}, "dipole_e_Å": 0.01, "positions_Å": "Mg24 9.83 1.74 13.87; Cl48 9.98 1.96 11.45; Cl58 9.31 4.24 13.98; Cl59 12.34 2.24 13.98; Cl61 10.53 -0.49 14.39; Cl66 7.51 1.51 14.39"}, {"state": "the surface with 1 CO on its Mg atom", "formula": "Mg₂₄COCl₄₈", "bonded_neighbours_Å": {"Mg24": "C73 2.36, Cl66 2.41, Cl61 2.41, Cl48 2.49, Cl58 2.59, Cl59 2.60"}, "bonds_that_tie_it_to_the_surface_Å": {"Mg24": [2.41, 2.41, 2.49, 2.59, 2.6]}, "ligands'_bonds_to_metal_atoms_Å": ["CO: C73–Mg24 2.36"], "rise_from_its_starting_place_Å": 0.15, "bader_charges_e": {"Mg24": 1.74, "C73": 1.14, "sum over the ligands": -0.02}, "gap_eV": {"r²SCAN+rVV10": 4.93, "HSE06-D3(BJ)": 6.09}, "band_edges_from_the_vacuum_eV": {"r²SCAN+rVV10": {"highest_filled": -7.63, "lowest_empty": -2.69}, "HSE06-D3(BJ)": {"highest_filled": -8.22, "lowest_empty": -2.14}}, "dipole_e_Å": 0.2, "positions_Å": "Mg24 9.85 1.78 14.02; Cl48 9.98 1.97 11.54; Cl58 9.27 4.30 13.99; Cl59 12.41 2.23 13.98; Cl61 10.55 -0.51 14.36; Cl66 7.48 1.52 14.37; C73 10.12 2.16 16.33; O74 10.25 2.32 17.43"}, {"state": "CO", "formula": "CO", "bader_charges_e": {"C1": 1.21}}, {"state": "the surface without its Mg atom and 2 Cl", "formula": "Mg₂₃Cl₄₆", "bonded_neighbours_Å": {"Cl46": "Mg20 2.39, Mg17 2.39", "Cl63": "Mg23 2.30, Mg17 2.50", "Cl57": "Mg15 2.29, Mg20 2.50", "Mg17": "Cl46 2.39, Cl63 2.50, Cl49 2.51, Cl56 2.58, Cl44 2.59, Cl32 2.61", "Mg23": "Cl63 2.30, Cl62 2.34, Cl56 2.39, Cl54 2.40", "Mg15": "Cl57 2.29, Cl59 2.34, Cl47 2.39, Cl58 2.40", "Cl56": "Mg23 2.39, Mg14 2.50, Mg17 2.58", "Mg14": "Cl44 2.46, Cl31 2.47, Cl40 2.47, Cl56 2.50, Cl41 2.53, Cl54 2.54"}, "gap_eV": {"r²SCAN+rVV10": 5.61, "HSE06-D3(BJ)": 6.21}, "dipole_e_Å": 0.23, "positions_Å": "Mg14 6.40 6.47 11.41; Mg15 13.34 -0.01 13.90; Mg17 9.42 4.27 11.63; Mg23 6.79 4.21 13.86; Cl46 9.98 1.95 11.47; Cl56 6.86 4.01 11.48; Cl57 12.39 2.07 14.11; Cl63 9.07 4.16 14.10"}, {"state": "MgCl₂(CO)", "formula": "MgCOCl₂", "bonded_neighbours_Å": {"Mg1": "Cl3 2.19, Cl2 2.19, C4 2.34"}, "bader_charges_e": {"Mg1": 1.71, "Cl2": -0.85, "Cl3": -0.85, "C4": 1.13}, "homo_lumo_gap_eV": {"r²SCAN+rVV10": 3.89, "HSE06-D3(BJ)": 5.03}, "positions_Å": "Mg1 7.97 7.33 7.67; Cl2 6.65 8.05 6.08; Cl3 9.36 6.03 8.76; C4 7.79 9.11 9.18; O5 7.70 9.96 9.90"}, {"state": "MgCl₂", "formula": "MgCl₂", "bonded_neighbours_Å": {"Mg1": "Cl3 2.17, Cl2 2.17"}, "bader_charges_e": {"Mg1": 1.7, "Cl3": -0.85}}]}, "run_times": ["r²SCAN+rVV10 relaxation in our DFT code, with the learned potential PET-MAD choosing the steps, 4 runs (69 to 74 atoms): 32 to 43 s each on 16 vCPUs (AMD EPYC).", "r²SCAN+rVV10 single point in our DFT code, with a search for lower electronic states, 4 runs (69 to 74 atoms): 41 to 68 s each on 16 vCPUs (AMD EPYC).", "search for low forms with the learned potential PET-MAD and D3(BJ), 5 runs (69 to 74 atoms): 593 to 1,214 s each on 16 vCPUs (AMD EPYC, Intel Xeon).", "search for low forms with the learned potential PET-MAD and D3(BJ) (72 atoms): 711 s on 32 vCPUs (AMD EPYC).", "rev-vdW-DF2 single point in our DFT code, with a search for lower electronic states, 4 runs (69 to 74 atoms): 30 to 91 s each on 16 vCPUs (AMD EPYC, Intel Xeon).", "RPBE single point in our DFT code, with a search for lower electronic states, 4 runs (69 to 74 atoms): 20 to 40 s each on 16 vCPUs (AMD EPYC, Intel Xeon).", "HSE06-D3(BJ) single point in our DFT code, with a search for lower electronic states, 3 runs (69 to 72 atoms): 12 to 16 s each on one H200.", "ωB97M-V single point in our DFT code, with a search for lower electronic states, 3 runs (69 to 72 atoms): 26 to 29 s each on one H200.", "HSE06-D3(BJ) single point in our DFT code, with a search for lower electronic states (74 atoms): 449 s on 16 vCPUs (AMD EPYC 9755).", "ωB97M-V single point in our DFT code, with a search for lower electronic states (74 atoms): 1,413 s on 16 vCPUs (AMD EPYC 9755).", "search for a molecule's low forms with the learned potential OrbMol-v2, 3 runs (3 to 5 atoms): 7 to 19 s each on 8 vCPUs (AMD EPYC).", "r²SCAN+rVV10 relaxation of a molecule in our DFT code, with the learned potential OrbMol-v2 choosing the steps, 3 runs (2 to 5 atoms): 11 to 25 s each on 16 vCPUs (AMD EPYC, Intel Xeon).", "r²SCAN+rVV10 single point of a molecule in our DFT code, with a search for lower electronic states, 3 runs (2 to 5 atoms): 36 to 76 s each on 8 vCPUs (AMD EPYC, Intel Xeon).", "rev-vdW-DF2 single point of a molecule in our DFT code, with a search for lower electronic states, 3 runs (2 to 5 atoms): 18 to 58 s each on 8 vCPUs (AMD EPYC, Intel Xeon).", "RPBE single point of a molecule in our DFT code, with a search for lower electronic states, 3 runs (2 to 5 atoms): 11 to 36 s each on 8 vCPUs (AMD EPYC, AMD EPYC 9755).", "HSE06-D3(BJ) single point of a molecule in our DFT code, with a search for lower electronic states, 3 runs (2 to 5 atoms): 18 to 71 s each on 8 vCPUs (AMD EPYC, Intel Xeon).", "ωB97M-V single point of a molecule in our DFT code, with a search for lower electronic states, 3 runs (2 to 5 atoms): 52 to 174 s each on 8 vCPUs (AMD EPYC, Intel Xeon).", "r²SCAN+rVV10 single point of the bulk crystal in our DFT code, with a search for lower electronic states (3 atoms): 4 s on 16 vCPUs (AMD EPYC).", "rev-vdW-DF2 single point of the bulk crystal in our DFT code, with a search for lower electronic states (3 atoms): 4 s on 16 vCPUs (AMD EPYC).", "RPBE single point of the bulk crystal in our DFT code, with a search for lower electronic states (3 atoms): 4 s on 16 vCPUs (AMD EPYC).", "HSE06-D3(BJ) single point of the bulk crystal in our DFT code, with a search for lower electronic states (3 atoms): 69 s on 16 vCPUs (AMD EPYC).", "ωB97M-V single point of the bulk crystal in our DFT code, with a search for lower electronic states (3 atoms): 16 s on one H200."]}